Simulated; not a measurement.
{"material": "amorphous HfSiO₄", "defect": "interstitial B", "method": "These results are calculated by density functional theory, in the hybrid HSE06 unless a key names another functional. The film is modelled by 6 periodic cells, with no surface, which were chosen from 8 for a low energy, a wide gap and few dangling bonds. First the learned potential PET-MAD-S 1.6 quenched them from the melt at about 70 K/ps, with springs to keep hot anions from pairing. r²SCAN then aged each by keeping whichever of over 100 local disturbances lowered it, and r²SCAN+rVV10 relaxed it to zero stress. Plain r²SCAN then relaxed its atoms once more. Each site is a random hollow of a cell. The film only relaxes about the defect, and isn't melted or annealed with it, so an impurity that was there during growth may be bonded otherwise. The search can move the defect by a bond or more, and to another place at each charge. Our plane-wave PAW DFT code relaxed each charge at fixed volume and spin, first in r²SCAN (500 eV) from distorted starts and from the neighbouring charges' structures, and then in HSE06 (450 eV) from the best of those, at Γ. Spin–orbit coupling and zero-point motion are left out. Charged cells have Kumagai and Oba's correction, and vertical levels that of Gake et al., both in our own code, with the film's dielectric constants from perturbation theory in r²SCAN, at Γ in one to three of its cells.", "known_error": "In our tests, mostly on vacancies, H and main-group guests in oxides and nitrides, a site's thermodynamic level in HSE06 moved by 0.05 eV in VASP at the same structures (root mean square), by 0.2 in a cell four times as large, and by 0.2 with 60% more starts, which moved a mean of six sites by 0.1. Most hardly moved, and a few by 1 eV or more. Those starts moved HSE06's vertical levels by 0.4 eV, and formation energies in both HSE06 and r²SCAN by 0.2, apart from two sites in Si₃N₄. Where we compared them, HSE06's gaps of such cells lay from about 1.5 eV under measured ones (SiO₂ and AlN) to about 1 over (Nb₂O₅), so whether a level near an edge is in a real film's gap isn't settled.", "check_against_measurements": "In HSE06, eleven vertical levels in amorphous oxides were 0.9 eV from measured absorption, photoemission and detrapping energies (root mean square), which misses our bar of 0.6, though an absorption also has the attraction that these leave out. The error in a change was 1.2 eV, against 2.1 for predicting none. HSE06's thermodynamic levels in two silicate glasses failed against redox potentials in melts: under 80% of pairs were in order, and changes were worse than predicting none. A melt compensates each charge and these cells don't, and the errors follow the defect's charge, by about 1 eV for each unit.", "definitions": "A level is the Fermi level at which two relaxed charges are equal in energy, whatever barrier lies between them. A vertical level keeps the atoms of its first charge, and has no attraction between electron and hole. Each method's edges are its own highest filled and lowest empty levels of the same cell with nothing added. They can be tail states, and they and the film's own traps can lie on the miscoordinated atoms that a fast quench leaves. U is the level at which a charge gains an electron less that at which it loses one. It is given only at sites where every carrier is on or beside the defect, and the spin on the B changes in both steps with no bond between anions made or broken, so its mean needn't be the difference of the mean levels. A carrier counts as spread if under about half of it lies in a sphere of 15 atoms' volume. So small a cell can't hold a shallow, hydrogen-like state. A state with no unpaired electron is spin-restricted. Each method has its own state of each charge, which is the lowest that it found, except that one with a spread carrier has to be 0.7 eV lower to count, and one with a carrier trapped elsewhere 0.5 eV. Charges that weren't tried can be lower, as the film itself can trap further carriers. A bond is any contact within 0.45 Å of the covalent radii's sum that no third atom bridges at over 80°. Formation energies have the Fermi level at the method's own valence edge, and exchange atoms with α-rhombohedral B. They leave out what the glass itself gained, where undoing the defect shows a gain. If the B held all the change, its formal valence would be the charge. An atom's spin or share is that in its Voronoi cell.", "charges_tried": ["+3", "+2", "+1"], "site": "4 of 6", "place_angstrom": [3.27, 10.86, 9.98], "the_host_cells_atoms_by_number_of_bonds_in_r2scan": {"Hf": {"5": 4, "6": 9, "7": 5}, "O": {"2": 37, "3": 33, "4": 2}, "Si": {"4": 18}}, "structure_before_relaxing_made_from_the_r2scan_host": {"lattice_angstrom": [[11.671, 0.136, -0.065], [0.136, 11.793, 0.113], [-0.066, 0.114, 11.023]], "positions_angstrom": {"Hf1": [11.41, 11.2, 8.56], "Hf2": [4.65, 9.94, 5.41], "Hf3": [6.62, 8.73, 2.95], "Hf4": [5.67, 0.86, 3.98], "Hf5": [9.27, 8.8, 1.05], "Hf6": [10.23, 3.2, 1.16], "Hf7": [3.83, 8.27, 1.97], "Hf8": [5.29, 6.45, 5.55], "Hf9": [5.61, 5.52, 9.22], "Hf10": [6.31, 8.98, 8.08], "Hf11": [10.28, 2.3, 8.36], "Hf12": [6.39, 11.01, 0.47], "Hf13": [8.24, 10.66, 5.15], "Hf14": [5.71, 2.35, 0.66], "Hf15": [7.97, 11.83, 8.65], "Hf16": [9.15, 7.39, 5.7], "Hf17": [7.79, 4.68, 6.71], "Hf18": [9.25, 2.15, 4.93], "O19": [7.54, 10.64, 6.95], "O20": [0.67, 1.09, 8.43], "O21": [11.48, 3.58, 7.49], "O22": [1.17, 6.86, 9.68], "O23": [1.81, 2.32, 6.34], "O24": [0.93, 4.69, 5.54], "O25": [10.71, 7.82, 8.32], "O26": [3.38, 10.98, 4.02], "O27": [9.76, 3.53, 10.1], "O28": [8.96, 8.13, 10.3], "O29": [9.8, 1.26, 1.34], "O30": [9.29, 5.88, 3.7], "O31": [0.27, 10.84, 6.74], "O32": [4.72, 10.29, 7.57], "O33": [9.98, 5.2, 1.3], "O34": [6.14, 0.87, 2.03], "O35": [3.28, 0.73, 7.89], "O36": [2.2, 9.01, 2.75], "O37": [5.1, 0.8, 10.74], "O38": [0.75, 9.47, 9.25], "O39": [7.55, 3.04, 0.27], "O40": [1.28, 7.79, 7.23], "O41": [2.63, 3.85, 2.88], "O42": [7.49, 4.55, 8.91], "O43": [5.82, 8.44, 6.19], "O44": [0.48, 3.04, 1.47], "O45": [7.77, 3.82, 4.8], "O46": [8.24, 8.19, 7.69], "O47": [6.71, 10.28, 9.63], "O48": [8.19, 11.91, 10.83], "O49": [2.85, 3.02, 0.34], "O50": [10.01, 11.86, 4.85], "O51": [3.21, 7.4, 0.32], "O52": [4.95, 3.49, 9.88], "O53": [6.02, 0.78, 8.04], "O54": [11.15, 2.63, 5.03], "O55": [9.58, 10.19, 8.83], "O56": [1.72, 5.28, 0.78], "O57": [2.62, 9.2, 5.48], "O58": [9.0, 2.96, 6.75], "O59": [11.02, 7.04, 5.2], "O60": [4.76, 8.36, 3.94], "O61": [8.16, 2.05, 8.95], "O62": [5.77, 5.23, 7.15], "O63": [3.35, 5.34, 9.81], "O64": [4.64, 2.51, 4.15], "O65": [10.49, 0.72, 9.95], "O66": [5.55, 7.44, 8.97], "O67": [5.17, 9.63, 1.46], "O68": [9.67, 0.57, 7.51], "O69": [6.45, 5.68, 0.0], "O70": [5.45, 6.95, 2.13], "O71": [7.2, 4.95, 2.42], "O72": [1.85, 6.92, 4.72], "O73": [10.32, 10.45, 0.78], "O74": [4.59, 5.15, 4.21], "O75": [0.56, 10.4, 4.23], "O76": [7.75, 9.99, 1.79], "O77": [9.26, 3.27, 3.03], "O78": [0.17, 5.55, 3.18], "O79": [9.28, 5.81, 6.89], "O80": [6.27, 10.54, 4.17], "O81": [7.31, 6.32, 5.37], "O82": [7.77, 7.42, 1.72], "O83": [2.49, 3.04, 8.75], "O84": [10.49, 7.73, 2.14], "O85": [10.0, 9.55, 5.61], "O86": [8.04, 8.71, 4.37], "O87": [7.51, 0.94, 4.7], "O88": [4.97, 3.69, 1.9], "O89": [4.8, 0.22, 5.76], "O90": [3.67, 6.99, 6.59], "Si91": [9.37, 8.56, 8.81], "Si92": [6.72, 6.18, 1.47], "Si93": [3.33, 3.66, 9.94], "Si94": [0.61, 7.98, 8.66], "Si95": [10.43, 6.18, 2.49], "Si96": [9.82, 11.92, 0.34], "Si97": [11.12, 10.73, 5.34], "Si98": [4.7, 0.16, 7.4], "Si99": [4.22, 3.85, 3.33], "Si100": [2.11, 9.98, 4.02], "Si101": [0.49, 3.26, 6.1], "Si102": [2.05, 1.76, 7.84], "Si103": [0.53, 5.99, 4.7], "Si104": [2.3, 6.34, 10.68], "Si105": [8.12, 3.38, 9.85], "Si106": [1.89, 3.8, 1.45], "Si107": [8.33, 4.56, 3.47], "Si108": [2.34, 7.66, 6.06], "B109": [3.27, 10.86, 9.98]}}, "gap_in_hse06_ev": 5.93, "gap_in_r2scan_ev": 4.77, "levels": [{"charges": "+3/+2", "above_valence_edge_in_hse06_ev": 4.24, "below_conduction_edge_in_hse06_ev": 1.7, "above_valence_edge_in_r2scan_ev": 3.39}, {"charges": "+2/+1", "above_valence_edge_in_hse06_ev": 2.93, "below_conduction_edge_in_hse06_ev": 3.01, "above_valence_edge_in_r2scan_ev": 2.07}, {"charges": "+3/+1", "above_valence_edge_in_hse06_ev": 3.58, "below_conduction_edge_in_hse06_ev": 2.35, "above_valence_edge_in_r2scan_ev": 2.73}], "vertical_levels": [{"from_charge": "+2", "to_charge": "+3", "above_valence_edge_in_hse06_ev": 2.09, "below_conduction_edge_in_hse06_ev": 3.85}, {"from_charge": "+1", "to_charge": "+2", "above_valence_edge_in_hse06_ev": 0.0, "below_conduction_edge_in_hse06_ev": 5.93}], "u_by_charge_in_hse06_ev": {"+2": -1.31}, "states_in_hse06": [{"charge": "+3", "unpaired_electrons": 0, "lowest_of_the_charges_tried_at_fermi_levels": "below 3.58 eV", "formation_energy_in_r2scan_ev": -7.08, "correction_included_in_hse06_ev": 1.64, "bonds_of_the_added_B": "O at 1.35, O at 1.35, O at 1.40 Å", "unpaired_electrons_tried_in_either_method": [0], "starts": {"HSE06": 1, "r²SCAN": 12}, "largest_force_ev_per_angstrom": 0.046, "relaxed_positions_of_atoms_that_moved_over_0.15_angstrom": {"Hf1": [11.52, 11.25, 8.41], "Hf2": [4.49, 9.75, 5.43], "Hf4": [5.46, 0.77, 4.08], "Hf11": [10.2, 2.43, 8.33], "Hf12": [6.48, 11.05, 0.92], "Hf14": [5.48, 2.5, 0.73], "Hf15": [8.4, 11.78, 8.76], "O19": [7.5, 10.83, 7.17], "O20": [0.47, 1.26, 8.53], "O21": [11.41, 3.71, 7.52], "O23": [1.67, 2.38, 6.37], "O25": [10.75, 7.76, 8.47], "O27": [9.58, 3.41, 10.13], "O28": [8.78, 8.35, 10.25], "O31": [0.26, 11.02, 6.59], "O32": [4.51, 10.15, 7.59], "O34": [5.87, 0.84, 2.02], "O35": [2.74, 0.45, 7.79], "O38": [0.83, 9.52, 9.08], "O39": [7.33, 2.95, 0.27], "O43": [6.04, 8.58, 6.19], "O44": [0.55, 2.95, 1.37], "O47": [6.25, 10.75, 9.69], "O48": [8.2, 11.66, 10.94], "O49": [3.04, 3.0, 0.38], "O50": [9.86, 11.91, 4.78], "O51": [3.31, 7.3, 0.39], "O53": [5.24, 0.77, 8.29], "O54": [11.0, 2.69, 5.11], "O55": [9.74, 10.17, 8.74], "O57": [2.36, 9.35, 5.39], "O58": [8.86, 3.0, 6.81], "O61": [7.9, 1.94, 8.96], "O65": [10.2, 0.59, 9.8], "O66": [5.68, 7.53, 8.97], "O74": [4.47, 5.13, 4.38], "O75": [0.48, 10.58, 4.06], "O76": [7.82, 9.99, 1.99], "O87": [7.33, 0.92, 4.75], "O88": [5.02, 3.76, 2.09], "O89": [4.58, 0.11, 5.8], "O90": [3.79, 7.63, 6.42], "Si97": [11.07, 10.84, 5.21], "Si98": [4.2, -0.02, 7.35], "Si99": [4.15, 3.84, 3.47], "Si100": [2.03, 10.11, 3.9], "Si102": [1.85, 1.79, 7.84], "Si105": [7.94, 3.29, 9.86], "Si108": [2.26, 7.82, 6.0], "B109": [5.58, 11.97, 9.6]}}, {"charge": "+2", "unpaired_electrons": 1, "carriers": "on or beside the defect", "formation_energy_in_r2scan_ev": -3.69, "correction_included_in_hse06_ev": 0.77, "bonds_of_the_added_B": "O at 1.38, O at 1.41, O at 1.47, Hf at 2.48 Å", "atoms_with_most_spin": [{"atom": "B109", "spin": 0.39}, {"atom": "Hf15", "spin": 0.28, "from_the_added_atom_angstrom": 2.5, "bonds": "O at 2.06, O at 2.09, O at 2.10, O at 2.15, O at 2.18, O at 2.38, B at 2.48, O at 2.49 Å"}], "other_minima": [{"uncorrected_energy_over_this_in_hse06_ev": 0.21, "unpaired_electrons": 1}], "unpaired_electrons_tried_in_either_method": [1], "starts": {"HSE06": 2, "r²SCAN": 19}, "largest_force_ev_per_angstrom": 0.029, "relaxed_positions_of_atoms_that_moved_over_0.15_angstrom": {"Hf1": [11.48, 11.25, 8.41], "Hf2": [4.48, 9.73, 5.43], "Hf4": [5.45, 0.75, 4.06], "Hf12": [6.44, 11.02, 0.84], "Hf13": [8.13, 10.69, 5.26], "Hf14": [5.59, 2.48, 0.69], "Hf15": [8.33, 11.8, 8.8], "O19": [7.5, 10.82, 7.14], "O20": [0.47, 1.25, 8.54], "O25": [10.74, 7.75, 8.47], "O28": [8.8, 8.31, 10.27], "O31": [0.26, 11.0, 6.58], "O32": [4.49, 10.13, 7.57], "O34": [5.83, 0.79, 2.0], "O35": [2.72, 0.41, 7.77], "O37": [5.4, 0.83, 10.56], "O38": [0.81, 9.52, 9.08], "O43": [6.02, 8.57, 6.18], "O47": [6.28, 10.65, 9.63], "O48": [8.21, 11.67, 10.98], "O49": [3.04, 2.99, 0.36], "O50": [9.86, 11.89, 4.77], "O51": [3.32, 7.28, 0.38], "O53": [5.25, 0.78, 8.18], "O54": [11.01, 2.66, 5.09], "O55": [9.72, 10.16, 8.75], "O57": [2.36, 9.32, 5.4], "O64": [4.53, 2.45, 4.24], "O65": [10.22, 0.58, 9.82], "O66": [5.69, 7.52, 8.97], "O74": [4.52, 5.11, 4.36], "O75": [0.47, 10.53, 4.06], "O76": [7.78, 9.98, 1.96], "O83": [2.56, 2.89, 8.77], "O87": [7.32, 0.91, 4.72], "O88": [5.05, 3.69, 2.08], "O89": [4.52, 0.07, 5.76], "O90": [3.79, 7.57, 6.44], "Si97": [11.06, 10.82, 5.22], "Si98": [4.19, -0.04, 7.34], "Si100": [2.01, 10.05, 3.89], "Si102": [1.85, 1.77, 7.84], "B109": [5.95, 12.07, 9.44]}}, {"charge": "+1", "unpaired_electrons": 0, "carriers": "on or beside the defect", "lowest_of_the_charges_tried_at_fermi_levels": "above 3.58 eV", "formation_energy_in_r2scan_ev": -1.62, "correction_included_in_hse06_ev": 0.23, "bonds_of_the_added_B": "O at 1.32, O at 1.41, Si at 1.97 Å", "unpaired_electrons_tried_in_either_method": [0, 2], "starts": {"HSE06": 1, "r²SCAN": 25}, "largest_force_ev_per_angstrom": 0.026, "relaxed_positions_of_atoms_that_moved_over_0.15_angstrom": {"Hf2": [4.62, 9.71, 5.5], "Hf4": [5.34, 0.65, 4.02], "Hf15": [8.17, 11.84, 8.73], "O20": [0.5, 1.23, 8.47], "O21": [11.39, 3.73, 7.52], "O23": [1.63, 2.41, 6.31], "O26": [3.51, 11.14, 4.0], "O32": [4.51, 10.0, 7.63], "O34": [5.78, 0.72, 1.88], "O35": [2.64, 0.31, 7.52], "O36": [2.26, 9.27, 2.68], "O37": [5.11, 0.77, 10.38], "O43": [6.06, 8.48, 6.16], "O51": [3.22, 7.24, 0.4], "O53": [6.33, 1.06, 8.35], "O54": [10.97, 2.78, 5.06], "O56": [1.66, 5.14, 0.65], "O57": [2.49, 9.4, 5.38], "O61": [8.34, 2.07, 9.09], "O64": [4.49, 2.4, 4.16], "O75": [0.58, 10.69, 4.16], "O83": [2.66, 2.76, 8.69], "O87": [7.31, 0.87, 4.6], "O89": [4.77, 0.02, 5.96], "O90": [3.8, 7.51, 6.38], "Si98": [4.19, -0.15, 7.52], "Si100": [2.14, 10.25, 3.95], "Si101": [0.34, 3.39, 6.11], "Si102": [1.86, 1.7, 7.73], "Si108": [2.31, 7.85, 5.95], "B109": [5.37, 12.47, 9.09]}}]}